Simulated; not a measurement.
{"formula": "MgMn3O7", "space_group": "R-3", "property": "refractive index and optical absorption", "method": {"name": "r²SCAN+U by independent particles, moved to HSE06's gap, without excitons, local fields, phonons or spin–orbit coupling", "program": "dft", "known_error": "We have no test on magnets, and in our tests on 54 other crystals with direct gaps over 1.2 eV, it missed the refractive index measured below the gap by 3% on average."}, "notes": ["In a magnet one shift for all transitions is crude, and those within an ion's own shell, which colour many such crystals, are missing.", "The onsets share the error of HSE06's gap. In our tests on 44 magnetic insulators of 3d metals, HSE06 missed the measured gap, mostly an edge of absorption, by 0.7 eV on average, and was usually too wide.", "Coordinates of k are in the reciprocal axes of the conventional cell.", "The remaining notes are on the crystal's structure and ground state.", "In our tests on oxides, the gap in r²SCAN with a U missed measured ones by 0.5 eV on average, and was about as often too wide as too narrow.", "r²SCAN+U can choose the wrong magnetic order, or give one to a crystal that really has none."], "structure": {"cell": {"a": 7.538, "c": 14.556}, "sites": [["Mg", "6c", 0, 0, 0.1299], ["Mn", "18f", 0.0502, 0.2449, 0.6649], ["O", "6c", 0, 0, 0.2664], ["O", "18f", 0.045, 0.2391, 0.3996], ["O", "18f", 0.0537, 0.258, 0.9291]], "relaxed_in": "r²SCAN+U (U = 1.7 eV on Mn)", "starting_structure": "a guess, made by putting other elements into another crystal's structure, and relaxing or resizing it with learned potentials"}, "values": {"refractive_index_at_long_wavelengths": 2.27, "electronic_permittivity": 5.14, "refractive_index_at_589_nm": 2.38, "refractive_index_at_589_nm_by_polarisation": {"across c": 2.5, "along c": 2.12}, "birefringence_at_long_wavelengths": 0.329, "birefringence_at_589_nm": 0.379, "abbe_number": 16, "onset_of_direct_absorption_at_1_per_μm_eV": 3.78, "onset_above_band_gap_eV": 0.16, "onset_of_direct_absorption_at_10_per_μm_eV": 3.95, "direct_absorption_at_589_nm_per_μm": 0, "efficiency_of_an_ideal_solar_cell_0.5_μm_thick_by_direct_absorption_percent": 0.3}, "ground_state": {"method": "r²SCAN+U", "program": "dft", "energy_above_hull_meV_per_atom": 33, "magnetic_order": "ferromagnetic"}, "notes_on_the_results": {"notes": ["Every transition is moved up by 1.31 eV, which makes the least direct gap 3.76 eV, as in HSE06. The band gap in HSE06 is 3.62 eV, and without phonons nothing is absorbed between the two.", "The transition across r²SCAN+U's least direct gap, at a point near k = (0.44, −0.3, 0.15), is weak: its Kane energy 2|p|²/m is 0.03 eV, as a mean over polarisations (0.02 across c and 0.05 along c). The first transition at that point whose mean Kane energy is 1 eV or more lies 1.11 eV higher.", "Up to 11 eV, the mean ε₂, smoothed by 0.1 eV, has peaks of 8.5 at 5.3 eV and 5.1 at 7.6 eV."]}, "run_times": {"this_property": ["HSE06 single point with band energies (22 atoms, 50 k-points, bands at 4 k-points, spin-polarised): 71 s on 16 vCPUs (AMD EPYC).", "r²SCAN+U single point with independent-particle optics (22 atoms, 162 k-points, 193 bands, k·p interpolation between the k-points, spin-polarised): 63 s on 16 vCPUs (AMD EPYC).", "r²SCAN+U single point with independent-particle optics (22 atoms, 162 k-points, 1 k-point for the optics, 60 empty bands, spin-polarised): 36 s on 16 vCPUs (AMD EPYC).", "Together these used 45 vCPU-minutes."]}}